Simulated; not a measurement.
{"formula": "Ra2NpN3", "space_group": "Cmme", "property": "band gap", "method": {"name": "HSE06, without phonons or spin–orbit coupling", "program": "dft", "known_error": "We have no test on such magnets, and in our tests on four magnetic dioxides of actinides HSE06 missed the measured gap by 0.3 eV on average."}, "notes": ["Whether the gap is direct is judged in the zone of the magnetic cell, which is twice as large as the crystal's primitive cell and folds its bands.", "Spin–orbit coupling, which is left out, splits the 5f bands of neptunium, and may change this gap markedly.", "HSE06 with spin–orbit coupling isn't set up here for magnets.", "The remaining notes are on the crystal's structure and ground state.", "Nearly all the compounds of Ra from which the hull is built are copies of like elements' compounds, so a missing competing phase is likelier than usual.", "A partly filled 5f shell has several states in r²SCAN, and a calculation can end in one that is up to 0.1 eV per atom above the lowest, with another gap and another ranking of the magnetic orders.", "The ground state's moments on neptunium are the spins alone, without the orbital moments that spin–orbit coupling brings. The real moments on neptunium, and their order, may be quite different, or they may vanish.", "r²SCAN puts the filled 5f levels of neptunium too high and the empty ones too low, so the real gap may be much wider than r²SCAN's.", "The ground state's band edges weren't searched for again with spin–orbit coupling, so its gap with that may be too wide. The ground state's two gaps alone don't show whether spin–orbit coupling has inverted the bands.", "r²SCAN can choose the wrong magnetic order, or give one to a crystal that really has none."], "structure": {"cell": {"a": 6.232, "b": 14.044, "c": 6.138}, "sites": [["Ra", "8m", 0, 0.0993, 0.2381], ["Np", "4g", 0, 0.25, 0.755], ["N", "4e", 0.25, 0.25, 0], ["N", "8m", 0, 0.111, 0.7335]], "relaxed_in": "r²SCAN", "starting_structure": "a guess, made by putting other elements into another crystal's structure, with its cell estimated from like compounds, by learned potentials and a fit to DFT's volumes"}, "values": {"band_gap_eV": 1.01, "gap_type": "indirect", "least_direct_gap_eV": 1.07, "band_gap_with_spin_orbit_eV": null}, "ground_state": {"method": "r²SCAN", "program": "dft", "energy_above_hull_meV_per_atom": 0, "band_gap_eV": 0.39, "band_gap_with_spin_orbit_eV": 0.25, "magnetic_order": "antiferromagnetic"}, "run_times": {"this_property": ["HSE06 single point with band energies, 2 runs (24 atoms, 12 k-points, bands at 1 k-point, spin-polarised): 7.3 to 8.3 min each on 32 vCPUs (Intel Xeon).", "PBEsol+U single point, 2 runs (24 atoms, 6 k-points, spin-polarised): 36 to 44 s each on 4 vCPUs (Intel Xeon).", "PBEsol+U search for the lowest filling of the orbitals (24 atoms, 6 k-points, spin-polarised, light settings): 35 s on 4 vCPUs (Intel Xeon).", "Together these used 8.5 vCPU-hours."]}}